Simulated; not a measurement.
{"guest": "F", "face": "ScSi(010)", "about": "F on the face and between the atoms under it. That bears on whether it gathers at the face of a growing film of ScSi, or is buried in it. The face was cut from the crystal with a = 3.98, b = 9.87, c = 3.66 Å, with Sc outermost.", "coverage": "1 F atom in the cell, or 1.7 on each nm²", "method": "Plane-wave PAW DFT in VASP 6.6.1, with its usual datasets at 450 eV. rev-vdW-DF2 made the structures, from the proposals of the learned potential PET-MAD. RPBE, BEEF-vdW and r²SCAN+rVV10 are single points on those, with all lengths scaled to each one's own lattice. The face is an ideal one, in a small cell with no other defect, and energies are electronic unless they say otherwise. The slab is Sc24Si24, 12.5 Å thick with its lowest 16 atoms held, in a cell of 0.58 nm² by 26.1 Å. Its k-mesh is 3×3 for structures and 4×4 shifted for energies, which are extrapolated from a Gaussian smearing of 0.2 eV, and have a dipole correction. The slab's runs have no spin, and each state was tested for a magnet from one start in rev-vdW-DF2. Against rev-vdW-DF2's, lengths are +1.2% in RPBE, +0.1% in BEEF-vdW, +0.2% in r²SCAN+rVV10. A depth is measured from the surface that a ball of radius 4 Å traces as it rolls over the film's nuclei. An atom is on the face where that is negative, shallow down to 2.15 Å, and deep from there to 4.3 Å.", "search": "PET-MAD relaxed 133 starts of the atom, on the face and under it, and found 7 minima that leave the other atoms on their sites. DFT relaxed the lowest few of each zone. A zone's state is the lowest that ended there. Any structure in which whole planes of the film had slid was set aside, even if lower, since these values are for the unfaulted film. PET-MAD then tried 14 bands between near minima, and 48 pushes of the atom. A top is the highest saddle that DFT converged on the lowest route that was found between two states, and was followed down on both sides. A route may begin at any site on the face whose depth is less than −0.8 Å, since moves along the face are taken to be easier. A lower state or route may exist, and a hop this near the face needn't have the bulk's barrier.", "known_errors": ["Our check against measurements, mostly quoted ones, had only lone atoms in pure metals, with no halogen and only two on a lattice site. It added the interstitials' zero-point energies. For the deepest H's energy against the enthalpy of solution in the bulk, in 14 cases (H), rev-vdW-DF2 was off by a mean 0.11 eV (24% of their mean size), and by 21% in the changes between them, which met our mark. The first figure is 42% in RPBE, 52% in BEEF-vdW and 23% in r²SCAN+rVV10. For the face's state against the deepest, beside the enthalpy of segregation, in 15 cases (C, S, Si and H), rev-vdW-DF2 was off by a mean 0.29 eV (23% of their mean size), and by 56% in the changes between them, which missed our mark. The first figure is 25% in RPBE, 25% in BEEF-vdW and 30% in r²SCAN+rVV10. Those on a lattice site were off by 0.70 eV (50%) and 0.75 eV (79%), against measurements that we had marked beforehand as weak.", "For the barriers against measured ones, most of which are of diffusion in the bulk and were set beside the inner hop's, in 15 cases (C, H, N and O), rev-vdW-DF2 was off by a mean 0.24 eV (18% of their mean size), and by 34% in the changes between them, which missed our mark. The first figure is 17% in RPBE, 19% in BEEF-vdW and 19% in r²SCAN+rVV10.", "In random samples, the differences between a case's states and tops moved by a mean 0.01 eV (1% of their mean size) and at most 0.10 eV, in 174 cases, with two more k-points each way in rev-vdW-DF2. Lone atoms' formation energies then moved by a mean 0.01 eV (1% of their mean size) and at most 0.14 eV, in 171 cases. The Bader charges' grid wasn't tested.", "Our DFT code, a second code with its own datasets, differed on the energies between states and tops by a mean 0.02 eV (1% of their mean size) and at most 0.14 eV, in 122 cases, and in r²SCAN+rVV10 by a mean 0.02 eV (1% of their mean size) and at most 0.15 eV, in 122 cases. It didn't repeat the formation energies.", "On lattice sites, a larger slab moved those differences in rev-vdW-DF2 by a mean 0.11 eV (13% of their mean size) and at most 0.53 eV, in 18 cases, and the formation energies by a mean 0.09 eV (5% of their mean size) and at most 0.59 eV, in 20 cases.", "Between the atoms, a larger slab moved those differences in rev-vdW-DF2 by a mean 0.08 eV (4% of their mean size) and at most 0.37 eV, in 9 cases, and the formation energies by a mean 0.05 eV (4% of their mean size) and at most 0.20 eV, in 9 cases.", "With three times the starts, on the same potential, 1 of 119 states and 1 of 15 tops were new or over 0.05 eV lower."], "states": {"on the face": {"formation_energy_eV": {"from": "HF less ½ H2, in the gas", "rev-vdW-DF2": -2.31, "RPBE": -2.06, "BEEF-vdW": -2.3, "r²SCAN+rVV10": -2.45, "range": "0.39 eV, 17% of their mean size", "signs": "agree"}, "in_rev-vdW-DF2": {"depth_Å": -1.73, "height_over_the_clean_face's_outermost_atoms_Å": 1.61, "nearest_neighbours_Å": {"Sc": [2.14, 2.15]}, "bader_charge_e": -0.8, "largest_move_of_a_film_atom_Å": 0.3, "strain_energy_of_the_film_without_its_guests_on_the_structures_mesh_eV": 0.56, "wavenumbers_cm-1": "141 181 328", "it_and_its_neighbours_Å": "F 0.00 0.00 1.61; Sc 0.00 -1.61 0.20; Sc 0.00 1.61 0.20"}}, "shallow": {"formation_energy_eV": {"from": "HF less ½ H2, in the gas", "rev-vdW-DF2": 1.03, "RPBE": 1.53, "BEEF-vdW": 1.26, "r²SCAN+rVV10": 1.04, "range": "0.50 eV, 41% of their mean size", "signs": "agree"}, "energy_over_that_on_the_face_eV": {"rev-vdW-DF2": 3.34, "RPBE": 3.59, "BEEF-vdW": 3.56, "r²SCAN+rVV10": 3.49, "range": "0.25 eV, 7% of their mean size", "signs": "agree"}, "in_rev-vdW-DF2": {"depth_Å": 1.77, "height_over_the_clean_face's_outermost_atoms_Å": -2.11, "nearest_neighbours_Å": {"Si": [1.91], "Sc": [2.14, 2.14, 2.17]}, "bader_charge_e": -0.96, "largest_move_of_a_film_atom_Å": 0.49, "strain_energy_of_the_film_without_its_guests_on_the_structures_mesh_eV": 1.28, "wavenumbers_cm-1": "243 308 382", "it_and_its_neighbours_Å": "F 0.00 0.00 -2.11; Si -1.90 0.00 -2.02; Sc 0.68 1.96 -2.66; Sc 0.68 -1.96 -2.66; Sc 0.58 0.00 -0.01"}}, "deep": {"formation_energy_eV": {"from": "HF less ½ H2, in the gas", "rev-vdW-DF2": -0.67, "RPBE": -0.14, "BEEF-vdW": -0.48, "r²SCAN+rVV10": -0.84, "range": "0.70 eV, 131% of their mean size", "signs": "agree"}, "energy_over_that_on_the_face_eV": {"rev-vdW-DF2": 1.64, "RPBE": 1.92, "BEEF-vdW": 1.82, "r²SCAN+rVV10": 1.61, "range": "0.31 eV, 18% of their mean size", "signs": "agree"}, "in_rev-vdW-DF2": {"depth_Å": 3.6, "height_over_the_clean_face's_outermost_atoms_Å": -3.8, "nearest_neighbours_Å": {"Sc": [2.19, 2.19, 2.22, 2.22], "Si": [2.58, 2.58]}, "bader_charge_e": -0.88, "largest_move_of_a_film_atom_Å": 0.2, "strain_energy_of_the_film_without_its_guests_on_the_structures_mesh_eV": 0.46, "wavenumbers_cm-1": "289 320 326", "it_and_its_neighbours_Å": "F 0.00 0.00 -3.80; Sc 0.00 1.81 -2.57; Sc 0.00 -1.81 -2.57; Sc -2.01 0.00 -4.75; Sc 2.01 0.00 -4.75; Si 0.00 1.94 -5.50; Si 0.00 -1.94 -5.50"}}}, "barriers": {"rates": "By transition-state theory for one atom, at kT/h over the highest in free energy of the top and the two states, with no tunnelling or count of equivalent paths. Only that atom vibrates, harmonically and as in rev-vdW-DF2, with modes under 50 cm⁻¹ raised to that. At a top it has the two modes across its own motion.", "°C": [200, 300, 400], "from the face to the shallow state": {"route": "PET-MAD's route has 2 saddles, of which DFT tried the highest 2. DFT tried the tops of 2 routes.", "inward": {"barrier_eV": {"rev-vdW-DF2": 3.97, "RPBE": 4.16, "BEEF-vdW": 4.22, "r²SCAN+rVV10": 4.11, "range": "0.25 eV, 6% of their mean size"}, "rev-vdW-DF2_zero_point_change_to_the_top_eV": 0.01, "rev-vdW-DF2_prefactor_at_300_°C_per_s": "1.8e+12", "log10_rate_constant_per_s": {"rev-vdW-DF2": [-30.2, -22.8, -17.6], "RPBE": [-32.1, -24.4, -18.9], "BEEF-vdW": [-32.8, -24.9, -19.4], "r²SCAN+rVV10": [-31.6, -23.9, -18.6], "range": [2.6, 2.1, 1.8]}}, "outward": {"barrier_eV": {"rev-vdW-DF2": 0.63, "RPBE": 0.57, "BEEF-vdW": 0.66, "r²SCAN+rVV10": 0.62, "range": "0.09 eV, 15% of their mean size"}, "rev-vdW-DF2_zero_point_change_to_the_top_eV": -0.01, "rev-vdW-DF2_prefactor_at_300_°C_per_s": "4.5e+12", "log10_rate_constant_per_s": {"rev-vdW-DF2": [6.0, 7.2, 8.0], "RPBE": [6.7, 7.7, 8.5], "BEEF-vdW": [5.7, 7.0, 7.8], "r²SCAN+rVV10": [6.1, 7.3, 8.1], "range": [1.0, 0.7, 0.7]}}, "top_in_rev-vdW-DF2": {"depth_Å": 1.34, "height_over_the_clean_face's_outermost_atoms_Å": -1.41, "nearest_neighbours_Å": {"Si": [1.83], "Sc": [2.04, 2.05]}, "bader_charge_e": -0.95, "largest_move_of_a_film_atom_Å": 1.05, "strain_energy_of_the_film_without_its_guests_on_the_structures_mesh_eV": 1.7, "wavenumbers_cm-1": "364 434", "it_and_its_neighbours_Å": "F 0.00 0.00 -1.41; Si -1.39 0.86 -2.24; Sc 0.91 0.71 0.27; Sc 1.00 -1.18 -2.76"}, "minima_on_its_two_sides_in_rev-vdW-DF2": {"outer": {"is": "with one of the film's atoms moved by over 1.5 Å", "depth_Å": 0.64, "eV_against_the_top_on_the_structures_mesh": -0.73}, "inner": {"is": "shallow", "depth_Å": 1.78, "eV_against_the_top_on_the_structures_mesh": -0.62}}}, "from the shallow state to the deep state": {"route": "PET-MAD's route has 2 saddles, of which DFT tried the highest 1.", "inward": {"no_single_barrier_or_rate": "On PET-MAD the route passes a minimum 2.0 eV under this state, at a depth of 2.8 Å, from which it has to climb 0.8 eV. If it is that deep, it would hold the atom, and the top's height wouldn't give the time that this way takes.", "top_over_this_state_eV": {"rev-vdW-DF2": 0.03, "RPBE": -0.01, "BEEF-vdW": -0.01, "r²SCAN+rVV10": 0.03, "range": "0.04 eV, of values near zero"}}, "outward": {"barrier_eV": {"rev-vdW-DF2": 1.73, "RPBE": 1.67, "BEEF-vdW": 1.75, "r²SCAN+rVV10": 1.91, "range": "0.24 eV, 14% of their mean size"}, "rev-vdW-DF2_zero_point_change_to_the_top_eV": -0.02, "rev-vdW-DF2_prefactor_at_300_°C_per_s": "6.6e+12", "log10_rate_constant_per_s": {"rev-vdW-DF2": [-5.5, -2.3, 0.0], "RPBE": [-4.8, -1.6, 0.5], "BEEF-vdW": [-5.6, -2.3, 0.0], "r²SCAN+rVV10": [-7.3, -3.8, -1.3], "range": [2.5, 2.2, 1.8]}}, "top_in_rev-vdW-DF2": {"depth_Å": 2.08, "height_over_the_clean_face's_outermost_atoms_Å": -2.52, "nearest_neighbours_Å": {"Si": [1.98], "Sc": [2.12, 2.12]}, "bader_charge_e": -0.95, "largest_move_of_a_film_atom_Å": 0.57, "strain_energy_of_the_film_without_its_guests_on_the_structures_mesh_eV": 1.33, "wavenumbers_cm-1": "244 397", "it_and_its_neighbours_Å": "F 0.00 0.00 -2.52; Si -1.89 0.00 -1.91; Sc 0.72 -1.99 -2.67; Sc 0.72 1.99 -2.67"}, "minima_on_its_two_sides_in_rev-vdW-DF2": {"outer": {"is": "shallow", "depth_Å": 1.77, "eV_against_the_top_on_the_structures_mesh": -0.03}, "inner": {"is": "deep", "depth_Å": 3.59, "eV_against_the_top_on_the_structures_mesh": -1.69}}}}, "doubts": ["Some of these results are doubtful; see the notes after them."], "notes_on_the_results": {"doubts": ["The shallow state may be a magnet, as its test with spin gave no usable energy.", "The shallow state isn't the lowest that was found. A structure with one of the film's atoms moved by over 1.5 Å lies 0.12 eV lower, in rev-vdW-DF2 on the structures' mesh, and such structures weren't sought for themselves."]}, "run_times": ["rev-vdW-DF2 single points on a crystal at several volumes in VASP (4 atoms): 665 s on 16 vCPUs (AMD EPYC).", "RPBE single points on a crystal at several volumes in VASP (4 atoms): 237 s on 16 vCPUs (AMD EPYC).", "BEEF-vdW single points on a crystal at several volumes in VASP (4 atoms): 801 s on 16 vCPUs (Intel Xeon).", "r²SCAN+rVV10 single points on a crystal at several volumes in VASP (4 atoms): 716 s on 16 vCPUs (Intel Xeon).", "a search with the learned potential PET-MAD, 6 runs (48 to 49 atoms): 3 to 749 s each on 16 vCPUs (AMD EPYC, Intel Xeon).", "rev-vdW-DF2 relaxation of a slab in VASP, with the learned potential PET-MAD choosing the steps, 12 runs (48 to 49 atoms): 479 to 1,709 s each on 16 vCPUs (AMD EPYC, Intel Xeon).", "rev-vdW-DF2 single point on a slab in VASP, with Bader's charges by critic2, 8 runs (48 to 49 atoms): 387 to 729 s each on 16 vCPUs (AMD EPYC, Intel Xeon).", "RPBE, BEEF-vdW and r²SCAN+rVV10 single points on a slab in VASP, 7 runs (48 to 49 atoms): 854 to 1,705 s each on 16 vCPUs (AMD EPYC, Intel Xeon).", "rev-vdW-DF2 test for spin in VASP (48 atoms): 1,075 s on 16 vCPUs (Intel Xeon).", "rev-vdW-DF2 test for spin, force constants of a guest, and single point without it in VASP, 6 runs (49 atoms): 2,159 to 9,267 s each on 16 vCPUs (AMD EPYC, Intel Xeon).", "rev-vdW-DF2 search for a saddle in VASP, with the learned potential PET-MAD choosing the steps, 4 runs (49 atoms): 1,018 to 2,106 s each on 16 vCPUs (AMD EPYC, Intel Xeon).", "rev-vdW-DF2 relaxations from a saddle's two sides in VASP, with the learned potential PET-MAD choosing the steps, 3 runs (49 atoms): 1,838 to 2,247 s each on 16 vCPUs (AMD EPYC).", "rev-vdW-DF2 band between two minima in VASP, with the learned potential PET-MAD choosing the steps, 2 runs (49 atoms): 1,393 to 8,087 s each on 32 vCPUs (AMD EPYC).", "rev-vdW-DF2 relaxation of a molecule, and its single points in four functionals, in VASP, 2 runs (2 atoms): 132 to 278 s each on 16 vCPUs (AMD EPYC, Intel Xeon)."]}